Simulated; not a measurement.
{"formula": "Na5OsO6", "space_group": "C2/m", "property": "magnetic ground state among collinear orders", "method": {"name": "r²SCAN", "program": "dft", "known_error": "On insulators without a U in our tests, it told rightly whether a magnet has a net moment or is an antiferromagnet in 124 of 135, missed measured ordered moments by 0.4 μB on average, and gave an order to 9 of 22 that really have none. Its competing phases and elements may have used one too. Put on one zero, their energies agreed within 0.13 meV per atom in nine of ten, but about one magnetic run in fifty ended in another state."}, "notes": ["The moments are spins alone, and a site's is that within a sphere whose radius is about 0.4 of its atom's shortest bond. That holds only a third to three quarters of a 4d or 5d ion's spin.", "A label such as O2 counts that element's sites, in the structure's order.", "The values with spin–orbit coupling rest on a further run, with no atom moved and the spins started along c. All the others leave it out.", "The magnetic orders were compared without spin–orbit coupling, which is strong on Os, and can change which is lowest."], "caution": "Some of these results are doubtful; see the notes after them.", "values": {"magnetic_order": "antiferromagnetic", "kind_of_order_is_decided_in_this_method": true, "net_moment_μB_per_formula_unit": 0.0, "site_moments_μB": {"Os": [0.41, -0.41], "O2": [0.07, -0.07]}, "with_spin_orbit": {"sizes_of_spin_moments_μB": {"Os": 0.37}}, "without_it_on_the_same_k_points": {"sizes_of_spin_moments_μB": {"Os": 0.41}}, "list_of_orders": [{"order": "the ground state's order (spins opposed in all of the Os–Os pairs at 5.55 Å and none at 5.60 Å)", "energy_meV_per_magnetic_atom": -4.7}, {"order": "parallel spins", "energy_meV_per_magnetic_atom": 0}, {"order": "spins opposed in none of the Os–Os pairs at 5.55 Å and half at 5.60 Å", "energy_meV_per_magnetic_atom": 3.0}, {"order": "spins opposed in all of the Os–Os pairs at 5.55 Å and half at 5.60 Å", "energy_meV_per_magnetic_atom": 8.1}]}, "structure": {"cell": {"a": 5.637, "b": 9.681, "c": 5.546, "beta": 110.55}, "sites": [["Na", "2a", 0, 0, 0], ["Na", "4g", 0, 0.3234, 0], ["Na", "4h", 0, 0.1676, 0.5], ["Os", "2d", 0, 0.5, 0.5], ["O", "4i", 0.2998, 0, 0.7033], ["O", "8j", 0.2116, 0.3595, 0.717]], "relaxed_in": "r²SCAN", "starting_structure": "a calculated one from the Materials Project"}, "ground_state": {"method": "r²SCAN", "program": "dft", "energy_above_hull_meV_per_atom": 0}, "notes_on_the_results": {"notes": ["By their coarse meshes of k-points, the list's energies can be several meV off.", "Spins are opposed in all of the Os–Os pairs at 5.55 Å and in none at 5.60 Å. The spins form alternating (001) layers, 5.2 Å apart.", "This is the lowest state found from eight collinear starts. The list's distances and energies, per Os, are from rougher runs with fewer k-points, on the structure relaxed from parallel spins. With the full k-points, and relaxed only where that promised a gain, this state lies 4.7 meV per Os below parallel spins. Relaxing this order promised next to no gain, so its structure is the one to which the parallel start relaxed. The list leaves out further states, from +8.3 up.", "Without a U, the gap in r²SCAN of a compound with moments on an open d shell can be several times too narrow."]}}